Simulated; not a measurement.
{"material": "amorphous SiO₂/largely crystalline HfO₂ with an oxide layer of 75% Ta and 25% Li", "family": "dipole layers between amorphous silica and largely crystalline hafnia", "design": {"dopant": "Li", "codopant": "Ta", "share": 75}, "added_cations_1e14_per_cm2": {"Li": 1.81, "Ta": 5.44}, "method": "Learned potentials made this structure. NEP89 quenched the two films, and PET-MAD relaxed them, and then, with every mass set to 25 u, melted the middle of the stack at 5000 K, held it at 3200 K for 4.5 ps, cooled it to 1400 K in 9 ps and then to 100 K, and relaxed it. r²SCAN at 500 eV (PAW, Γ point, dipole correction) then relaxed it for up to 12 steps, towards 0.12 eV/Å. Atoms tagged 0 stayed where the potentials put them, and those tagged 2 moved as one body. The undoped stacks' and crystalline oxides' values were calculated beforehand in the DFT code, with the same PAW files. A threshold shift is the vacuum step of a blank, which is the same stack with a layer of HfO₂, less this stack's.", "check_against_measurements": "This method missed its check: for six elements, differences between mean shifts were 0.32 V off, where 0.25 was allowed and predicting no change gives 0.44. That supports a large change's direction, and not its size. The other quantities are unchecked. No measured shift was compared for Li.", "limits": "There is no silicon channel, gate metal or fixed charge, and the layer was put at the interface by hand. The potentials have no explicit long-range electrostatics. PET-MAD's energies favour large dipoles more than r²SCAN's do, so it probably exaggerates differences between layers. The slab's free faces can set its gap. The melt's height is fixed by an assumed volume for each oxide, which the added thickness mostly repeats.", "note": "This is one small glass. Its step scatters from glass to glass by 0.6 to 1.2 V, depending on the layer, so only the mean of many is a prediction. A state's shares are as the DFT code divides it among the atoms, and another division would give other shares.", "zero_of_the_shifts": "The blank only adds HfO₂ to HfO₂, which should shift nothing, yet its vacuum step lies 0.26 ± 0.05 V from that of the stack with no layer, for an unknown cause. So the zero of these shifts is unsure by about that much, and those from the blank were mostly more negative than the measured ones.", "threshold_shift_of_all_cells_V": {"mean": -0.517, "standard_error": 0.08, "cells": 126, "mean_from_the_stack_with_no_layer": -0.257}, "r2SCAN": {"vacuum_step_hafnia_less_silica_eV": -1.974, "slab_gap_eV": 4.104, "highest_filled_state_shares": {"Si": 0.01, "O": 0.95, "Hf": 0.03, "Ta": 0.01, "Li": 0.0}, "lowest_empty_state_shares": {"Si": 0.0, "O": 0.37, "Hf": 0.11, "Ta": 0.51, "Li": 0.0}, "threshold_shift_V": -0.428, "largest_force_left_eV_per_angstrom": 0.191, "dopants": {"Li": {"effective_coordination_number": 3.46, "oxygen_bond_angstrom": 2.032, "share_of_its_oxygens_on_Si": 0.0, "share_of_its_oxygens_on_Hf": 1.0}, "Ta": {"effective_coordination_number": 4.63, "oxygen_bond_angstrom": 1.914, "share_of_its_oxygens_on_Si": 0.25, "share_of_its_oxygens_on_Hf": 0.67}}, "Si_O_Si_bridges": 43, "oxygens_on_one_Si": 10, "O_O_bonds": 0}, "structure_from_the_learned_potentials": {"cell_angstrom": [10.5, 10.5, 29.0], "elements": "Si O O O O O Si Si Si O O Si O O O O Si O Si O O Si Si O O O Si O O Si O O Si Si O Si O Si O O Si Si Si O O O O O Si O O O O O O O O O Si O O O Si O Si O Si O O O Si O Hf Hf Hf O O O O O O O O O O O O Hf Hf Hf O O Hf Hf Hf O Hf Hf O Hf Hf O O O O O Hf O O O Hf Hf O Hf O O O Hf O Hf O O O O O O O O Hf O O O O O O Hf Hf Hf O Hf O O O O O Ta O O O O O O O Ta O O Ta O O O O Ta Li Li Ta O Ta O", "tags": "111000101110100101011000000101000111100011001001010100101011011010010101222211222112211111121122212121211122111121112212211112222212212122211122111111111111111111111111", "positions_angstrom": [[0.111, 6.297, 12.648], [8.675, 5.241, 9.867], [4.224, 10.145, 9.744], [1.648, 9.165, 5.568], [3.771, 7.743, 5.19], [7.476, 1.032, 5.831], [2.839, 2.662, 12.024], [8.667, 5.42, 8.244], [7.364, 5.222, 10.848], [2.352, 1.133, 12.11], [6.4, 3.983, 10.471], [5.131, 8.196, 5.977], [0.282, 10.434, 12.892], [7.151, 5.95, 8.124], [3.136, 3.356, 7.133], [6.569, 6.645, 10.894], [9.757, 3.975, 6.222], [8.508, 3.419, 14.563], [4.71, 3.02, 7.105], [4.186, 2.692, 11.12], [1.926, 4.527, 9.206], [0.182, 9.459, 6.184], [2.316, 7.725, 5.886], [6.136, 0.165, 7.853], [9.752, 8.157, 5.846], [8.655, 4.036, 7.41], [6.038, 0.501, 6.293], [2.072, 9.343, 11.125], [9.465, 2.635, 5.416], [1.738, 4.881, 10.813], [4.958, 1.707, 6.167], [1.26, 6.576, 5.467], [10.224, 6.617, 6.032], [3.55, 8.962, 10.66], [3.232, 3.483, 13.392], [5.496, 2.691, 10.186], [7.845, 4.838, 12.352], [5.891, 5.716, 7.135], [1.317, 1.88, 8.435], [0.708, 3.971, 6.939], [5.82, 10.422, 9.44], [3.662, 5.097, 13.24], [0.189, 0.71, 8.594], [9.818, 6.382, 7.603], [6.898, 8.463, 12.78], [0.458, 9.828, 7.76], [9.933, 0.17, 5.468], [6.251, 1.251, 10.299], [9.016, 1.282, 6.184], [1.542, 3.365, 11.369], [6.062, 6.858, 5.961], [0.234, 0.455, 10.222], [9.345, 1.273, 7.805], [4.539, 5.926, 8.027], [3.45, 7.585, 9.817], [2.402, 7.455, 7.496], [5.788, 0.094, 13.91], [9.585, 5.311, 5.293], [1.175, 0.127, 11.546], [3.026, 5.436, 11.731], [4.741, 8.423, 7.548], [4.647, 8.509, 11.77], [6.368, 9.069, 14.181], [5.104, 2.772, 8.65], [6.2, 8.153, 11.357], [5.697, 9.625, 5.47], [1.774, 3.389, 8.004], [0.461, 5.855, 11.09], [5.662, 4.224, 6.535], [5.293, 5.108, 13.304], [3.788, 7.325, 8.303], [6.604, 9.148, 10.117], [4.475, 4.357, 23.37], [7.975, 9.609, 23.388], [6.225, 1.692, 22.273], [7.975, 0.577, 21.996], [2.289, 9.359, 14.604], [0.004, 6.258, 15.806], [6.226, 8.315, 23.758], [4.476, 3.104, 21.785], [7.978, 8.359, 21.803], [8.681, 7.443, 17.419], [4.825, 5.66, 17.331], [6.223, 5.504, 23.803], [6.222, 0.258, 23.809], [8.792, 0.859, 17.534], [7.181, 9.53, 19.177], [10.497, 3.867, 15.034], [4.345, 9.183, 19.728], [1.55, 7.341, 14.928], [5.934, 3.059, 14.854], [4.475, 0.576, 21.988], [8.802, 7.446, 15.264], [9.78, 5.694, 17.892], [4.474, 9.611, 23.385], [0.974, 0.578, 21.989], [0.975, 4.358, 23.376], [7.714, 3.797, 19.715], [4.477, 8.356, 21.802], [4.45, 5.861, 19.362], [7.973, 4.356, 23.374], [0.693, 1.925, 14.912], [2.725, 0.261, 23.806], [1.047, 2.406, 18.159], [3.018, 4.393, 19.566], [2.501, 9.496, 19.478], [2.726, 6.947, 22.283], [9.721, 3.065, 23.749], [9.816, 4.306, 19.586], [2.613, 1.946, 20.236], [4.37, 2.601, 19.564], [1.103, 7.993, 19.64], [9.728, 8.317, 23.759], [7.875, 7.691, 19.345], [7.771, 5.59, 18.755], [1.84, 3.93, 16.044], [7.975, 5.832, 21.99], [9.724, 1.695, 22.277], [4.809, 8.197, 17.993], [9.726, 6.948, 22.284], [2.727, 5.505, 23.803], [2.649, 7.609, 16.642], [9.654, 7.202, 20.164], [6.0, 7.118, 20.127], [3.012, 7.107, 20.17], [2.726, 3.065, 23.741], [0.97, 3.105, 21.792], [9.726, 0.26, 23.81], [2.725, 1.694, 22.272], [7.974, 3.105, 21.788], [3.784, 2.561, 17.603], [9.725, 5.505, 23.804], [0.976, 5.83, 21.989], [9.957, 1.636, 20.046], [0.975, 8.355, 21.802], [6.836, 0.828, 18.483], [0.975, 9.612, 23.384], [6.226, 6.947, 22.282], [6.224, 3.063, 23.742], [1.179, 3.53, 19.805], [5.657, 4.334, 19.736], [6.413, 1.974, 20.178], [4.476, 5.83, 21.985], [2.725, 8.317, 23.756], [7.256, 2.913, 18.018], [0.825, 10.389, 14.764], [3.216, 6.09, 14.499], [10.382, 9.441, 18.925], [1.237, 7.396, 13.014], [7.329, 5.878, 15.276], [7.625, 9.048, 15.157], [5.198, 8.223, 14.971], [9.257, 6.909, 13.331], [4.4, 7.275, 16.413], [10.367, 8.86, 15.28], [1.019, 6.354, 18.525], [5.229, 1.374, 15.153], [0.456, 4.931, 13.472], [3.383, 1.301, 15.261], [6.022, 0.719, 16.636], [4.83, 0.503, 19.077], [2.228, 2.236, 16.571], [6.617, 4.803, 17.29], [8.382, 2.633, 16.546], [7.041, 4.521, 14.03], [1.143, 0.413, 16.796], [10.387, 0.707, 18.414], [9.625, 4.034, 16.84]]}, "structure_after_r2SCAN": {"cell_angstrom": [10.5, 10.5, 29.0], "elements": "Si O O O O O Si Si Si O O Si O O O O Si O Si O O Si Si O O O Si O O Si O O Si Si O Si O Si O O Si Si Si O O O O O Si O O O O O O O O O Si O O O Si O Si O Si O O O Si O Hf Hf Hf O O O O O O O O O O O O Hf Hf Hf O O Hf Hf Hf O Hf Hf O Hf Hf O O O O O Hf O O O Hf Hf O Hf O O O Hf O Hf O O O O O O O O Hf O O O O O O Hf Hf Hf O Hf O O O O O Ta O O O O O O O Ta O O Ta O O O O Ta Li Li Ta O Ta O", "tags": "111000101110100101011000000101000111100011001001010100101011011010010101222211222112211111121122212121211122111121112212211112222212212122211122111111111111111111111111", "positions_angstrom": [[0.314, 6.118, 12.576], [8.731, 5.224, 9.852], [4.297, 10.112, 9.79], [1.648, 9.165, 5.568], [3.771, 7.743, 5.19], [7.476, 1.032, 5.831], [2.943, 2.523, 11.973], [8.667, 5.42, 8.244], [7.443, 5.153, 10.852], [2.334, 1.045, 12.115], [6.475, 3.919, 10.469], [5.131, 8.196, 5.977], [0.332, 10.209, 12.835], [7.151, 5.95, 8.124], [3.136, 3.356, 7.133], [6.644, 6.568, 10.933], [9.757, 3.975, 6.222], [8.814, 3.162, 14.409], [4.71, 3.02, 7.105], [4.319, 2.51, 11.133], [2.042, 4.533, 9.15], [0.182, 9.459, 6.184], [2.316, 7.725, 5.886], [6.136, 0.165, 7.853], [9.752, 8.157, 5.846], [8.655, 4.036, 7.41], [6.038, 0.501, 6.293], [2.142, 9.267, 11.103], [9.465, 2.635, 5.416], [1.935, 4.811, 10.757], [4.958, 1.707, 6.167], [1.26, 6.576, 5.467], [10.224, 6.617, 6.032], [3.641, 8.908, 10.687], [3.321, 3.35, 13.34], [5.59, 2.621, 10.153], [8.044, 4.722, 12.298], [5.891, 5.716, 7.135], [1.317, 1.88, 8.435], [0.708, 3.971, 6.939], [5.883, 10.371, 9.428], [3.917, 4.884, 13.15], [0.189, 0.71, 8.594], [9.818, 6.382, 7.603], [7.106, 8.476, 12.674], [0.458, 9.828, 7.76], [9.933, 0.17, 5.468], [6.38, 1.201, 10.241], [9.016, 1.282, 6.184], [1.722, 3.276, 11.243], [6.062, 6.858, 5.961], [0.257, 0.404, 10.21], [9.345, 1.273, 7.805], [4.539, 5.926, 8.027], [3.504, 7.546, 9.83], [2.402, 7.455, 7.496], [5.98, -0.067, 14.048], [9.585, 5.311, 5.293], [1.206, 0.021, 11.499], [3.258, 5.299, 11.677], [4.741, 8.423, 7.548], [4.759, 8.441, 11.77], [6.643, 8.942, 14.155], [5.104, 2.772, 8.65], [6.308, 8.104, 11.324], [5.697, 9.625, 5.47], [1.774, 3.389, 8.004], [0.664, 5.793, 11.002], [5.662, 4.224, 6.535], [5.536, 4.814, 13.245], [3.788, 7.325, 8.303], [6.664, 9.068, 10.044], [5.014, 3.781, 23.119], [8.514, 9.034, 23.137], [6.764, 1.117, 22.022], [8.514, 0.002, 21.745], [2.551, 9.114, 14.362], [0.336, 5.923, 15.648], [6.765, 7.739, 23.506], [5.015, 2.528, 21.534], [8.518, 7.783, 21.552], [9.109, 7.079, 17.316], [5.209, 5.124, 16.98], [6.762, 4.928, 23.552], [6.76, -0.317, 23.558], [9.312, 0.266, 17.352], [7.452, 8.975, 19.07], [10.808, 3.661, 14.895], [5.024, 8.669, 19.483], [1.837, 7.15, 14.897], [6.237, 2.812, 14.871], [5.014, 0.001, 21.737], [9.081, 7.198, 15.209], [10.249, 5.312, 17.773], [5.013, 9.035, 23.134], [1.513, 0.002, 21.738], [1.514, 3.783, 23.124], [8.227, 3.302, 19.498], [5.016, 7.781, 21.55], [4.963, 5.377, 19.018], [8.512, 3.781, 23.122], [0.93, 1.66, 14.866], [3.264, -0.315, 23.555], [1.516, 1.982, 17.982], [3.565, 3.848, 19.188], [3.145, 8.916, 19.302], [3.265, 6.371, 22.031], [10.26, 2.489, 23.497], [10.336, 3.83, 19.392], [3.138, 1.458, 19.975], [4.883, 2.084, 19.261], [1.715, 7.48, 19.399], [10.267, 7.742, 23.508], [8.358, 7.203, 19.234], [8.259, 5.138, 18.597], [2.167, 3.648, 15.896], [8.514, 5.257, 21.739], [10.263, 1.12, 22.026], [5.249, 7.484, 17.844], [10.265, 6.372, 22.032], [3.266, 4.93, 23.552], [3.062, 7.395, 16.506], [10.213, 6.652, 19.898], [6.511, 6.566, 19.928], [3.507, 6.47, 19.965], [3.265, 2.49, 23.49], [1.509, 2.529, 21.54], [10.265, -0.316, 23.559], [3.264, 1.118, 22.02], [8.513, 2.529, 21.537], [4.354, 1.984, 17.125], [10.264, 4.93, 23.552], [1.515, 5.254, 21.738], [10.405, 1.104, 19.843], [1.514, 7.78, 21.55], [7.385, 0.314, 18.291], [1.514, 9.036, 23.133], [6.764, 6.372, 22.03], [6.763, 2.487, 23.491], [1.722, 3.113, 19.595], [6.155, 3.819, 19.405], [6.921, 1.466, 19.954], [5.015, 5.254, 21.733], [3.264, 7.742, 23.504], [7.846, 2.375, 17.84], [1.086, 10.109, 14.615], [3.547, 5.878, 14.451], [10.979, 8.951, 18.732], [1.525, 7.099, 13.001], [7.629, 5.594, 15.216], [7.951, 8.806, 15.07], [5.569, 7.911, 14.88], [9.497, 6.781, 13.261], [4.725, 6.769, 16.117], [10.691, 8.571, 15.25], [1.579, 5.835, 18.275], [5.43, 1.215, 15.345], [0.57, 4.67, 13.265], [3.588, 1.04, 14.9], [6.501, 0.304, 16.541], [5.317, 0.038, 18.834], [2.541, 1.91, 16.286], [7.155, 4.472, 17.036], [8.854, 2.171, 16.31], [7.321, 4.241, 13.964], [1.606, 0.039, 16.589], [10.912, 0.214, 18.23], [9.944, 3.7, 16.689]]}, "run_times": ["melt and quench of 2 cells with the learned potential PET-MAD, 64 runs (168 atoms): 2,199 to 11,601 s each on 4 vCPUs (AMD EPYC, Intel Xeon).", "r²SCAN relaxation, 127 runs (168 atoms): 124 to 690 s each on 16 vCPUs (AMD EPYC, Intel Xeon).", "HSE06 single point, 4 runs (168 atoms): 436 to 1,161 s each on 16 vCPUs (AMD EPYC, Intel Xeon)."]}